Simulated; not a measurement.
{"material": "amorphous B₀.₉Hf₀.₁O₀.₉₄N₀.₄ on 4H-SiC", "family": "amorphous insulators on GaN and silicon carbide", "design": {"channel": "4H-SiC", "host": "B", "guest": "Hf", "share": 0.1, "nitrogen": 0.3}, "what": "one cell of amorphous B₀.₉Hf₀.₁O₀.₉₄N₀.₄", "formula": "Hf6B51N23O54", "method": "Quenched from the melt with the learned potential PET-MAD, which also gave the vibrations, and relaxed with its cell in r²SCAN (our DFT code). The gap with vibrations is from one snapshot, so its difference from the gap at rest is noisy. A gap is at Γ. It passes over one filled level for every 20 anions, and up to as many empty ones that are spread over fewer than ten atoms. The optical permittivity is from r²SCAN in VASP.", "check_against_measurements": {"summary": "Barriers for holes were compared with 18 photoemission values from three groups, mostly of simple oxides on GaN. A change of insulator within one group's values was 0.63 eV off, against 1.03 eV for predicting no change, but among the metal oxides alone it was hardly better than predicting no change. Barriers for electrons failed the same check (1.6 eV off, no better than no change), and oxynitrides, the interface's own dipole and the other properties are unchecked.", "properties": {"barrier for holes": {"bar": "missed, with an error in a change of 0.63 eV, where 0.5 was allowed and predicting no change gives 1.03", "least_change_taken_as_resolved": "0.65 eV"}}, "failed": {"barrier for electrons": "an error in a change of 1.63 eV, against a bar of 0.50 and 1.60 for predicting no change"}}, "known_limit": "Against 12 measured cases on GaN and SiC, ten of this method's conduction edges were within about 0.8 eV, as often high as low. MgO's was about 3 eV too low, and that of an oxide of Al and Ti 1.5 eV too high. So a change in the barrier for electrons between insulators was no better than predicting none.", "caveats": ["By our own rule, a cell is partly crystallised if its cations' strongest Bragg peak is over half a perfect crystal's. Glassy ones have 0.15 to 0.4 of it, and some lie between.", "The hybrid's gaps of these glasses can miss those of real films by about 2 eV either way. Silica's is 9.9 eV against a measured 8.9 (Afanas'ev and Stesmans, 2000), and MgO's barriers on GaN are 2.3 eV for holes and 0.1 for electrons, against a measured 1.2 and 2.8 (Supardan and colleagues, 2019)."], "quench_ps": 13.8, "partly_crystallised": false, "density_g_cm3": 2.605, "optical_permittivity_zz": 2.596, "gap_ev": {"r2scan": 4.481, "hse06": 5.478, "dielectric_dependent_pbe0": 7.495, "dielectric_dependent_pbe0_with_vibrations": 7.083}, "cations": {"B": {"anions_around": 2.98, "median_bond_angstrom": 1.398}, "Hf": {"anions_around": 5.333, "median_bond_angstrom": 2.039}}, "largest_force_left_ev_angstrom": 0.108, "structure_from_learned_potential": {"lattice_angstrom": [[12.187, 0.0, 0.0], [0.0, 12.187, 0.0], [0.0, 0.0, 12.187]], "sites_fractional": [["B", 0.8177, 0.8915, 0.3889], ["O", 0.9244, 0.0135, 0.7348], ["O", 0.493, 0.7109, 0.0468], ["B", 0.0202, 0.3923, 0.1808], ["N", 0.746, 0.629, 0.498], ["N", 0.1866, 0.604, 0.4754], ["N", 0.0929, 0.843, 0.2597], ["O", 0.8589, 0.7225, 0.924], ["B", 0.5927, 0.4647, 0.7175], ["B", 0.7647, 0.7362, 0.8611], ["N", 0.3399, 0.619, 0.1544], ["O", 0.3399, 0.321, 0.003], ["O", 0.2453, 0.2325, 0.5365], ["N", 0.6477, 0.422, 0.8109], ["B", 0.7901, 0.2099, 0.8399], ["O", 0.3388, 0.9901, 0.9142], ["O", 0.4578, 0.0233, 0.7562], ["B", 0.0618, 0.1322, 0.495], ["B", 0.5367, 0.2039, 0.9921], ["O", 0.5102, 0.023, 0.5359], ["N", 0.4787, 0.4729, 0.6827], ["O", 0.1196, 0.3514, 0.2239], ["B", 0.2364, 0.1779, 0.4366], ["B", 0.2505, 0.621, 0.0745], ["B", 0.5704, 0.7898, 0.2958], ["B", 0.5106, 0.1139, 0.8019], ["B", 0.6397, 0.2304, 0.3434], ["B", 0.2501, 0.6396, 0.5726], ["O", 0.7171, 0.1971, 0.2724], ["O", 0.5776, 0.1727, 0.7355], ["B", 0.8664, 0.7063, 0.0333], ["O", 0.6443, 0.7943, 0.2063], ["B", 0.5293, 0.7071, 0.4777], ["O", 0.3493, 0.573, 0.347], ["B", 0.4638, 0.2195, 0.2451], ["O", 0.4738, 0.8385, 0.2732], ["B", 0.0962, 0.1838, 0.8682], ["O", 0.1225, 0.3902, 0.787], ["O", 0.1249, 0.4277, 0.4111], ["B", 0.4078, 0.943, 0.8335], ["Hf", 0.5956, 0.8329, 0.0391], ["O", 0.8133, 0.2569, 0.7403], ["B", 0.7227, 0.6985, 0.3959], ["B", 0.3911, 0.4142, 0.7451], ["B", 0.3002, 0.5731, 0.4476], ["Hf", 0.5559, 0.1723, 0.5707], ["Hf", 0.8458, 0.1067, 0.233], ["N", 0.8226, 0.978, 0.3287], ["O", 0.0939, 0.9405, 0.6674], ["N", 0.3043, 0.3423, 0.6997], ["O", 0.05, 0.0815, 0.8634], ["B", 0.3288, 0.6469, 0.2665], ["B", 0.3808, 0.0834, 0.9599], ["N", 0.1231, 0.1582, 0.4037], ["O", 0.3983, 0.4281, 0.8564], ["N", 0.4821, 0.1298, 0.9153], ["N", 0.8485, 0.1181, 0.8878], ["Hf", 0.188, 0.8368, 0.7366], ["O", 0.1425, 0.6156, 0.0969], ["N", 0.8938, 0.55, 0.6838], ["O", 0.7591, 0.6709, 0.7701], ["B", 0.009, 0.551, 0.6634], ["B", 0.2039, 0.3144, 0.7648], ["O", 0.9601, 0.6705, 0.0812], ["O", 0.9171, 0.1886, 0.0657], ["N", 0.8012, 0.7942, 0.4392], ["N", 0.6024, 0.7326, 0.3885], ["B", 0.3955, 0.663, 0.0577], ["N", 0.2911, 0.7619, 0.2971], ["B", 0.3734, 0.0608, 0.3159], ["B", 0.8513, 0.1111, 0.0081], ["B", 0.6598, 0.5762, 0.5565], ["O", 0.8683, 0.7399, 0.6268], ["B", 0.0457, 0.1456, 0.308], ["B", 0.8142, 0.7227, 0.5301], ["N", 0.5464, 0.6067, 0.5403], ["O", 0.9883, 0.4636, 0.264], ["B", 0.5908, 0.8395, 0.8213], ["O", 0.5873, 0.8388, 0.71], ["O", 0.6757, 0.4973, 0.6397], ["N", 0.0085, 0.0958, 0.5766], ["O", 0.0778, 0.6104, 0.7311], ["O", 0.3103, 0.6481, 0.9797], ["N", 0.6777, 0.8067, 0.8925], ["N", 0.0466, 0.2721, 0.9297], ["O", 0.3305, 0.9561, 0.3283], ["B", 0.0512, 0.6276, 0.0317], ["O", 0.0486, 0.4947, 0.5748], ["B", 0.116, 0.5107, 0.488], ["B", 0.0358, 0.3674, 0.8583], ["B", 0.9398, 0.0691, 0.8287], ["B", 0.082, 0.4165, 0.3115], ["O", 0.4509, 0.7823, 0.509], ["B", 0.4575, 0.5501, 0.5947], ["O", 0.2354, 0.7301, 0.632], ["O", 0.971, 0.37, 0.0854], ["O", 0.5013, 0.8793, 0.8839], ["B", 0.3273, 0.2813, 0.5975], ["B", 0.1863, 0.7985, 0.2815], ["N", 0.4603, 0.0962, 0.2445], ["B", 0.3499, 0.2419, 0.0829], ["O", 0.5604, 0.1656, 0.0943], ["N", 0.0408, 0.0517, 0.2367], ["O", 0.5411, 0.9708, 0.0991], ["B", 0.3687, 0.8542, 0.3034], ["O", 0.9568, 0.2111, 0.3048], ["N", 0.5362, 0.3202, 0.9591], ["O", 0.3498, 0.8752, 0.7518], ["B", 0.4252, 0.3596, 0.9404], ["B", 0.6304, 0.3384, 0.8906], ["O", 0.8019, 0.0435, 0.0781], ["O", 0.3269, 0.1429, 0.3799], ["B", 0.5213, 0.0687, 0.1462], ["O", 0.7136, 0.2603, 0.91], ["O", 0.0537, 0.5908, 0.9259], ["B", 0.7367, 0.7228, 0.2026], ["O", 0.6533, 0.223, 0.4553], ["O", 0.1857, 0.2082, 0.8014], ["O", 0.7722, 0.7297, 0.0946], ["B", 0.9787, 0.2742, 0.0259], ["O", 0.766, 0.6638, 0.2871], ["B", 0.8439, 0.6527, 0.6964], ["Hf", 0.4673, 0.8962, 0.6218], ["N", 0.347, 0.5716, 0.556], ["Hf", 0.8098, 0.4199, 0.7533], ["O", 0.1122, 0.7578, 0.8514], ["B", 0.0091, 0.0153, 0.6573], ["O", 0.9367, 0.4161, 0.8543], ["O", 0.3847, 0.2733, 0.1842], ["O", 0.4326, 0.2696, 0.563], ["O", 0.3326, 0.1333, 0.0501], ["B", 0.0784, 0.6519, 0.8358], ["O", 0.539, 0.2731, 0.3057], ["B", 0.0674, 0.9492, 0.2492]]}, "structure_after_r2scan": {"lattice_angstrom": [[12.353, -0.054, -0.022], [-0.054, 11.846, -0.185], [-0.022, -0.185, 12.237]], "sites_fractional": [["B", 0.8165, 0.8905, 0.3717], ["O", 0.9531, 0.9813, 0.7417], ["O", 0.4595, 0.6977, 0.0444], ["B", 0.0487, 0.4074, 0.1812], ["N", 0.746, 0.6223, 0.4764], ["N", 0.1862, 0.5635, 0.5162], ["N", 0.0705, 0.8516, 0.3082], ["O", 0.8413, 0.7485, 0.9274], ["B", 0.6151, 0.4497, 0.6982], ["B", 0.7573, 0.7705, 0.8546], ["N", 0.3049, 0.6333, 0.1663], ["O", 0.3759, 0.3414, 0.0019], ["O", 0.2544, 0.2376, 0.5345], ["N", 0.6742, 0.4076, 0.7878], ["B", 0.8201, 0.2056, 0.8311], ["O", 0.3275, 0.9971, 0.9173], ["O", 0.4391, 0.0151, 0.7549], ["B", 0.0822, 0.1, 0.5043], ["B", 0.5471, 0.2012, 0.9834], ["O", 0.4961, 0.9998, 0.5348], ["N", 0.5041, 0.455, 0.6679], ["O", 0.1224, 0.4068, 0.2688], ["B", 0.2358, 0.1855, 0.4331], ["B", 0.2133, 0.6421, 0.0928], ["B", 0.5508, 0.7882, 0.2993], ["B", 0.5015, 0.1052, 0.7974], ["B", 0.6473, 0.2306, 0.3441], ["B", 0.2662, 0.5773, 0.6063], ["O", 0.7262, 0.2077, 0.2721], ["O", 0.5723, 0.1563, 0.7293], ["B", 0.8349, 0.7251, 0.0339], ["O", 0.6142, 0.7897, 0.2035], ["B", 0.5253, 0.694, 0.474], ["O", 0.3148, 0.5699, 0.3517], ["B", 0.4718, 0.2336, 0.2471], ["O", 0.4525, 0.833, 0.2831], ["B", 0.1179, 0.1866, 0.8505], ["O", 0.1696, 0.3948, 0.7675], ["O", 0.019, 0.501, 0.4212], ["B", 0.3859, 0.9385, 0.8344], ["Hf", 0.5654, 0.8212, 0.0346], ["O", 0.8448, 0.2545, 0.7345], ["B", 0.7129, 0.6972, 0.3826], ["B", 0.4235, 0.4031, 0.7379], ["B", 0.288, 0.5498, 0.4571], ["Hf", 0.5607, 0.1471, 0.5646], ["Hf", 0.8555, 0.1174, 0.233], ["N", 0.8214, 0.9808, 0.3155], ["O", 0.0956, 0.8658, 0.6684], ["N", 0.3417, 0.3252, 0.6966], ["O", 0.0761, 0.0803, 0.8544], ["B", 0.2993, 0.6526, 0.2814], ["B", 0.3784, 0.0914, 0.9588], ["N", 0.1232, 0.1545, 0.4144], ["O", 0.4306, 0.4329, 0.8465], ["N", 0.4809, 0.1286, 0.9112], ["N", 0.8797, 0.1158, 0.8801], ["Hf", 0.183, 0.7739, 0.7587], ["O", 0.1081, 0.6536, 0.1231], ["N", 0.8772, 0.5825, 0.7293], ["O", 0.7782, 0.7593, 0.7464], ["B", 0.9933, 0.5464, 0.7197], ["B", 0.241, 0.3076, 0.7556], ["O", 0.9226, 0.7031, 0.098], ["O", 0.9502, 0.2146, 0.0494], ["N", 0.7992, 0.7904, 0.4189], ["N", 0.594, 0.7348, 0.3888], ["B", 0.3596, 0.6604, 0.0653], ["N", 0.2696, 0.7709, 0.3212], ["B", 0.3671, 0.0756, 0.3041], ["B", 0.8835, 0.1288, 0.0003], ["B", 0.6665, 0.5644, 0.534], ["O", 0.8861, 0.7307, 0.5934], ["B", 0.0447, 0.1529, 0.3199], ["B", 0.8217, 0.7144, 0.5045], ["N", 0.5529, 0.5874, 0.5226], ["O", 0.9626, 0.4653, 0.2293], ["B", 0.5662, 0.8328, 0.8207], ["O", 0.56, 0.8243, 0.7101], ["O", 0.6924, 0.4832, 0.6145], ["N", 0.0507, 0.0409, 0.5824], ["O", 0.067, 0.629, 0.7723], ["O", 0.2689, 0.6502, 0.9932], ["N", 0.6537, 0.807, 0.8911], ["N", 0.0635, 0.286, 0.8959], ["O", 0.3197, 0.9704, 0.3184], ["B", 0.0153, 0.6538, 0.0608], ["O", 0.0206, 0.5087, 0.6107], ["B", 0.0762, 0.526, 0.5171], ["B", 0.0733, 0.3768, 0.8208], ["B", 0.9677, 0.0582, 0.8245], ["B", 0.0333, 0.4613, 0.3199], ["O", 0.4394, 0.7565, 0.5129], ["B", 0.4716, 0.5226, 0.577], ["O", 0.2668, 0.6467, 0.6935], ["O", 0.0633, 0.372, 0.0768], ["O", 0.4765, 0.87, 0.884], ["B", 0.348, 0.2714, 0.5883], ["B", 0.166, 0.8092, 0.3172], ["N", 0.4594, 0.1073, 0.2398], ["B", 0.3703, 0.2622, 0.0813], ["O", 0.5642, 0.1668, 0.0875], ["N", 0.0362, 0.0586, 0.242], ["O", 0.5272, 0.9686, 0.0966], ["B", 0.351, 0.861, 0.3098], ["O", 0.9628, 0.2265, 0.3157], ["N", 0.5638, 0.3164, 0.9429], ["O", 0.3247, 0.8652, 0.7562], ["B", 0.4575, 0.3661, 0.9309], ["B", 0.657, 0.3281, 0.8742], ["O", 0.8299, 0.0683, 0.073], ["O", 0.3186, 0.164, 0.3615], ["B", 0.5172, 0.0732, 0.1415], ["O", 0.7382, 0.2515, 0.8974], ["O", 0.0159, 0.6014, 0.959], ["B", 0.7042, 0.7182, 0.192], ["O", 0.657, 0.2054, 0.4533], ["O", 0.2125, 0.2029, 0.7919], ["O", 0.7323, 0.7272, 0.0822], ["B", 0.0212, 0.2902, 0.0068], ["O", 0.7417, 0.657, 0.2698], ["B", 0.8488, 0.6895, 0.6915], ["Hf", 0.4409, 0.879, 0.6249], ["N", 0.3587, 0.5285, 0.5485], ["Hf", 0.8229, 0.4208, 0.7122], ["O", 0.1046, 0.7696, 0.8997], ["B", 0.0332, 0.9616, 0.6628], ["O", 0.9856, 0.4379, 0.7888], ["O", 0.4013, 0.2951, 0.1847], ["O", 0.445, 0.2488, 0.5425], ["O", 0.338, 0.1531, 0.0478], ["B", 0.0573, 0.6668, 0.8803], ["O", 0.5508, 0.2814, 0.3091], ["B", 0.0503, 0.9545, 0.2724]]}, "run_times": ["r²SCAN and HSE06 on the channel's crystal in our DFT code (8 atoms): 8 s on 16 vCPUs (Intel Xeon).", "melt, quench and vibrations of the glass with PET-MAD, 6 runs (134 atoms): 1,932 to 4,497 s each on 4 vCPUs (AMD EPYC, Intel Xeon).", "r²SCAN relaxation of the glass in our DFT code, 6 runs (134 atoms): 381 to 824 s each on 16 vCPUs (AMD EPYC, Intel Xeon).", "levels of the glass in our DFT code, once with HSE06 and twice with dielectric-dependent PBE0, 6 runs (134 atoms): 260 to 467 s each on 16 vCPUs (AMD EPYC).", "melt and quench of the insulator on the channel with PET-MAD, 10 runs (305 atoms): 695 to 1,688 s each on 16 vCPUs (AMD EPYC, Intel Xeon).", "r²SCAN relaxation of the stack in our DFT code, 10 runs (401 atoms): 182 to 498 s each on 16 vCPUs (AMD EPYC, Intel Xeon)."]}